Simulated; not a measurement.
{"formula": "MgAl2VO6", "space_group": "P1", "property": "electric field gradients and quadrupole couplings", "method": {"name": "r²SCAN+U (U = 1 eV on V)", "program": "dft", "known_error": "In our tests on 74 crystals, none a known magnet or with a U, 83 quadrupole couplings lay typically 10% from the measured ones, but small ones can be far off, and in four salts with nearly degenerate d orbitals Fe's Mössbauer splittings were mostly 1.6 to 3 times too large."}, "notes": ["The gradients are for atoms at rest. Vzz is the tensor's principal value of largest size. A coupling is the size of eQVzz/h, for the isotope's tabulated quadrupole moment Q (Stone, IAEA, INDC(NDS)-0833, 2021). A site's number counts its element's sites in the structure's order.", "The gradients are those of the magnetic state, whose order, uneven filling of the orbitals or slight distortion can give a site a gradient or an asymmetry that the structure's symmetry forbids. Where it makes a site's atoms differ, the largest is given. An NQR line leaves out the hyperfine field of that order, which would split it.", "The remaining notes are on the crystal's structure and ground state.", "r²SCAN+U can choose the wrong magnetic order, or give one to a crystal that really has none.", "A U can give moments to a compound with one d electron that really has none, as it does the metal SrVO₃, and VO₂, whose ions really pair."], "caution": "Some of these results are doubtful; see the notes after them.", "structure": {"cell": {"a": 4.846, "b": 4.913, "c": 5.226, "alpha": 62.06, "beta": 89.72, "gamma": 60.77}, "sites": [["Mg", "1a", 0, 0, 0], ["Al", "1a", 0.2964, 0.4177, 0.8691], ["Al", "1a", 0.7873, 0.4323, 0.3655], ["V", "1a", 0.4945, 0.0099, 0.4767], ["O", "1a", 0.0834, 0.5019, 0.1658], ["O", "1a", 0.2113, 0.9071, 0.6589], ["O", "1a", 0.4263, 0.9114, 0.1669], ["O", "1a", 0.5815, 0.2409, 0.6605], ["O", "1a", 0.6723, 0.2536, 0.1719], ["O", "1a", 0.9081, 0.5393, 0.6516]], "relaxed_in": "r²SCAN+U (U = 1 eV on V)", "starting_structure": "a calculated one from the Alexandria database"}, "values": {"sites": {"Mg": {"Vzz_1e21_V_per_m2": 1.24, "asymmetry": 0.18, "isotope": "25Mg", "quadrupole_coupling_size_MHz": 5.98, "highest_NQR_line_MHz": 1.78}, "Al1": {"Vzz_1e21_V_per_m2": 1.04, "asymmetry": 0.21, "Vzz_axis": "towards a neighbouring O", "isotope": "27Al", "quadrupole_coupling_size_MHz": 3.7, "highest_NQR_line_MHz": 1.1}, "Al2": {"Vzz_1e21_V_per_m2": 1.25, "asymmetry": 0.46, "Vzz_axis": "at 25° to its shortest bond (to O)", "isotope": "27Al", "quadrupole_coupling_size_MHz": 4.44, "highest_NQR_line_MHz": 1.28}, "V": {"Vzz_1e21_V_per_m2": 7.52, "asymmetry": 0.09, "isotope": "51V", "quadrupole_coupling_size_MHz": 9.46, "highest_NQR_line_MHz": 2.03}, "O1": {"Vzz_1e21_V_per_m2": -4.56, "asymmetry": 0.09, "isotope": "17O", "quadrupole_coupling_size_MHz": 2.82, "highest_NQR_line_MHz": 0.845}, "O2": {"Vzz_1e21_V_per_m2": 3.09, "asymmetry": 0.64, "isotope": "17O", "quadrupole_coupling_size_MHz": 1.91, "highest_NQR_line_MHz": 0.536}, "O3": {"Vzz_1e21_V_per_m2": -4.03, "asymmetry": 0.15, "isotope": "17O", "quadrupole_coupling_size_MHz": 2.49, "highest_NQR_line_MHz": 0.745}, "O4": {"Vzz_1e21_V_per_m2": -5.24, "asymmetry": 0.66, "isotope": "17O", "quadrupole_coupling_size_MHz": 3.25, "highest_NQR_line_MHz": 0.909}, "O5": {"Vzz_1e21_V_per_m2": -3.9, "asymmetry": 0.25, "isotope": "17O", "quadrupole_coupling_size_MHz": 2.42, "highest_NQR_line_MHz": 0.716}, "O6": {"Vzz_1e21_V_per_m2": -3.04, "asymmetry": 0.84, "isotope": "17O", "quadrupole_coupling_size_MHz": 1.88, "highest_NQR_line_MHz": 0.51}}}, "ground_state": {"method": "r²SCAN+U", "program": "dft", "energy_above_hull_meV_per_atom": 57, "magnetic_order": "ferromagnetic"}, "notes_on_the_results": {"notes": ["By Löwdin's projections, Al1's p orbital along the axis of Vzz holds 0.44 electrons, and the two across it 0.45 each on average; Al2's p orbital along the axis of Vzz holds 0.44 electrons, and the two across it 0.45 each on average. These counts move charge from anions to cations, so they compare only between sites with like neighbours, and to about 0.03 electron. In our tests an imbalance of under 0.2 electron followed the gradient poorly.", "Where the asymmetry is near 1, Vzz's sign and axis say little.", "The remaining notes are on the crystal's structure and ground state.", "The electrons with a U may settle in several states, and this is the lowest that a search found in this cell."]}, "run_times": {"this_property": ["r²SCAN+U single point with electric field gradients (10 atoms, 8×8×8 k-mesh, spin-polarised): 33 s on 16 vCPUs (AMD EPYC).", "r²SCAN+U single point (10 atoms, 8×8×8 k-mesh, spin-polarised): 41 s on 16 vCPUs (AMD EPYC).", "Together these used 20 vCPU-minutes."]}}